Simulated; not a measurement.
{"material": "amorphous Si₀.₅Ti₀.₅O₁.₂₂N₀.₅₂ on GaN", "family": "amorphous insulators on GaN and silicon carbide", "design": {"channel": "GaN", "host": "Ti", "guest": "Si", "share": 0.5, "nitrogen": 0.3}, "what": "one periodic stack of amorphous Si₀.₅Ti₀.₅O₁.₂₂N₀.₅₂ and GaN(0001), with two interfaces", "formula": "Ga120Ti22H18N146O58Si22", "method": "Quenched from the melt with the learned potential PET-MAD, and partly relaxed in r²SCAN with the channel's inner planes held. The barriers use this stack's line-up, HSE06 edges for the channel, and dielectric-dependent PBE0 edges for the vibrating glass. The channel is two mirrored halves, whose backs are capped with hydrogen and face each other across a gap.", "check_against_measurements": {"summary": "Barriers for holes were compared with 18 photoemission values from three groups, mostly of simple oxides on GaN. A change of insulator within one group's values was 0.63 eV off, against 1.03 eV for predicting no change, but among the metal oxides alone it was hardly better than predicting no change. Barriers for electrons failed the same check (1.6 eV off, no better than no change), and oxynitrides, the interface's own dipole and the other properties are unchecked.", "properties": {"barrier for holes": {"bar": "missed, with an error in a change of 0.63 eV, where 0.5 was allowed and predicting no change gives 1.03", "least_change_taken_as_resolved": "0.65 eV"}}, "failed": {"barrier for electrons": "an error in a change of 1.63 eV, against a bar of 0.50 and 1.60 for predicting no change"}}, "known_limit": "Against 12 measured cases on GaN and SiC, ten of this method's conduction edges were within about 0.8 eV, as often high as low. MgO's was about 3 eV too low, and that of an oxide of Al and Ti 1.5 eV too high. So a change in the barrier for electrons between insulators was no better than predicting none.", "caveats": ["By our own rule, a cell is partly crystallised if its cations' strongest Bragg peak is over half a perfect crystal's. Glassy ones have 0.15 to 0.4 of it, and some lie between.", "The hybrid's gaps of these glasses can miss those of real films by about 2 eV either way. Silica's is 9.9 eV against a measured 8.9 (Afanas'ev and Stesmans, 2000), and MgO's barriers on GaN are 2.3 eV for holes and 0.1 for electrons, against a measured 1.2 and 2.8 (Supardan and colleagues, 2019)."], "against_photoemission": "This very pair wasn't compared. In the check's SiO₂ on GaN, the barrier for holes is within 0.1 eV of the median of 2 series of measurements (whose values span 1.2 eV). In the check's TiO₂ on GaN, the insulator's conduction edge over the channel's valence edge is 0.53 eV above one group's measured value, and the barrier for holes is 0.34 eV above one group's measured value. Nitrogen moves the valence edge, and this design may miss by another amount.", "quench_ps": 13.8, "partly_crystallised": false, "strongest_bragg_peak_of_the_cations": 0.195, "barriers_ev": {"electrons": 1.197, "holes": 0.224}, "r2scan_gap_at_one_k_point_ev": 1.353, "largest_force_left_ev_angstrom": 0.121, "structure_from_learned_potential": {"lattice_angstrom": [[9.567, 5.524, 0.0], [-9.567, 5.524, 0.0], [0.0, 0.0, 45.936]], "sites_fractional": [["Ga", 0.0069, 0.5092, 0.6117], ["Ga", 0.1725, 0.8404, 0.6068], ["Ga", 0.0032, 0.0149, 0.6132], ["Ga", 0.1719, 0.3405, 0.6112], ["Ga", 0.3391, 0.6845, 0.6085], ["Ga", 0.3392, 0.1735, 0.6093], ["Ga", 0.4999, 0.5092, 0.6115], ["Ga", 0.6699, 0.84, 0.6118], ["Ga", 0.5099, 0.0105, 0.6075], ["Ga", 0.6703, 0.3437, 0.6092], ["Ga", 0.8382, 0.6763, 0.6105], ["Ga", 0.8326, 0.1754, 0.6124], ["N", 0.1672, 0.6734, 0.5947], ["N", 0.3383, 0.0054, 0.596], ["N", 0.171, 0.175, 0.5975], ["N", 0.3334, 0.5096, 0.5981], ["N", 0.5094, 0.8429, 0.5943], ["N", 0.5013, 0.3439, 0.5969], ["N", 0.6681, 0.6711, 0.597], ["N", 0.8363, 0.0084, 0.5982], ["N", 0.6725, 0.1793, 0.5949], ["N", 0.8415, 0.511, 0.5975], ["N", 0.007, 0.8474, 0.5984], ["N", 0.0059, 0.3407, 0.5986], ["Ga", 0.1662, 0.6665, 0.553], ["Ga", 0.3346, 0.0008, 0.5532], ["Ga", 0.1664, 0.1673, 0.5544], ["Ga", 0.3334, 0.5007, 0.5544], ["Ga", 0.5019, 0.8344, 0.5531], ["Ga", 0.5006, 0.3352, 0.5541], ["Ga", 0.6662, 0.6673, 0.5545], ["Ga", 0.8331, 0.001, 0.5551], ["Ga", 0.6683, 0.1684, 0.5534], ["Ga", 0.8349, 0.5016, 0.5545], ["Ga", 0.0002, 0.8354, 0.5543], ["Ga", 0.0004, 0.3339, 0.555], ["N", 0.0, 0.5, 0.5403], ["N", 0.1667, 0.8333, 0.5403], ["N", 0.0, 0.0, 0.5403], ["N", 0.1667, 0.3333, 0.5403], ["N", 0.3333, 0.6667, 0.5403], ["N", 0.3333, 0.1667, 0.5403], ["N", 0.5, 0.5, 0.5403], ["N", 0.6667, 0.8333, 0.5403], ["N", 0.5, 0.0, 0.5403], ["N", 0.6667, 0.3333, 0.5403], ["N", 0.8333, 0.6667, 0.5403], ["N", 0.8333, 0.1667, 0.5403], ["Ga", 0.0, 0.5, 0.4977], ["Ga", 0.1667, 0.8333, 0.4977], ["Ga", 0.0, 0.0, 0.4977], ["Ga", 0.1667, 0.3333, 0.4977], ["Ga", 0.3333, 0.6667, 0.4977], ["Ga", 0.3333, 0.1667, 0.4977], ["Ga", 0.5, 0.5, 0.4977], ["Ga", 0.6667, 0.8333, 0.4977], ["Ga", 0.5, 0.0, 0.4977], ["Ga", 0.6667, 0.3333, 0.4977], ["Ga", 0.8333, 0.6667, 0.4977], ["Ga", 0.8333, 0.1667, 0.4977], ["N", 0.1667, 0.6667, 0.4838], ["N", 0.3333, 1.0, 0.4838], ["N", 0.1667, 0.1667, 0.4838], ["N", 0.3333, 0.5, 0.4838], ["N", 0.5, 0.8333, 0.4838], ["N", 0.5, 0.3333, 0.4838], ["N", 0.6667, 0.6667, 0.4838], ["N", 0.8333, 1.0, 0.4838], ["N", 0.6667, 0.1667, 0.4838], ["N", 0.8333, 0.5, 0.4838], ["N", 0.0, 0.8333, 0.4838], ["N", 1.0, 0.3333, 0.4838], ["Ga", 0.1667, 0.6667, 0.4412], ["Ga", 0.3333, 1.0, 0.4412], ["Ga", 0.1667, 0.1667, 0.4412], ["Ga", 0.3333, 0.5, 0.4412], ["Ga", 0.5, 0.8333, 0.4412], ["Ga", 0.5, 0.3333, 0.4412], ["Ga", 0.6667, 0.6667, 0.4412], ["Ga", 0.8333, 1.0, 0.4412], ["Ga", 0.6667, 0.1667, 0.4412], ["Ga", 0.8333, 0.5, 0.4412], ["Ga", 0.0, 0.8333, 0.4412], ["Ga", 1.0, 0.3333, 0.4412], ["N", 0.0, 0.5, 0.4272], ["N", 0.1667, 0.8333, 0.4272], ["N", 0.0, 0.0, 0.4272], ["N", 0.1667, 0.3333, 0.4272], ["N", 0.3333, 0.6667, 0.4272], ["N", 0.3333, 0.1667, 0.4272], ["N", 0.5, 0.5, 0.4272], ["N", 0.6667, 0.8333, 0.4272], ["N", 0.5, 0.0, 0.4272], ["N", 0.6667, 0.3333, 0.4272], ["N", 0.8333, 0.6667, 0.4272], ["N", 0.8333, 0.1667, 0.4272], ["Ga", 0.0, 0.5, 0.3846], ["Ga", 0.1667, 0.8333, 0.3846], ["Ga", 0.0, 0.0, 0.3846], ["Ga", 0.1667, 0.3333, 0.3846], ["Ga", 0.3333, 0.6667, 0.3846], ["Ga", 0.3333, 0.1667, 0.3846], ["Ga", 0.5, 0.5, 0.3846], ["Ga", 0.6667, 0.8333, 0.3846], ["Ga", 0.5, 0.0, 0.3846], ["Ga", 0.6667, 0.3333, 0.3846], ["Ga", 0.8333, 0.6667, 0.3846], ["Ga", 0.8333, 0.1667, 0.3846], ["N", 0.1667, 0.6667, 0.3707], ["N", 0.3333, 1.0, 0.3707], ["N", 0.1667, 0.1667, 0.3707], ["N", 0.3333, 0.5, 0.3707], ["N", 0.5, 0.8333, 0.3707], ["N", 0.5, 0.3333, 0.3707], ["N", 0.6667, 0.6667, 0.3707], ["N", 0.8333, 1.0, 0.3707], ["N", 0.6667, 0.1667, 0.3707], ["N", 0.8333, 0.5, 0.3707], ["N", 0.0, 0.8333, 0.3707], ["N", 1.0, 0.3333, 0.3707], ["H", 0.3333, 1.0, 0.3485], ["H", 0.1667, 0.1667, 0.3485], ["H", 0.3333, 0.5, 0.3485], ["H", 0.5, 0.8333, 0.3485], ["H", 0.6667, 0.6667, 0.3485], ["H", 0.6667, 0.1667, 0.3485], ["H", 0.8333, 0.5, 0.3485], ["H", 0.0, 0.8333, 0.3485], ["H", 1.0, 0.3333, 0.3485], ["Ga", 0.0005, 0.4935, 0.9978], ["Ga", 0.1659, 0.8247, 0.9999], ["Ga", 0.9966, 0.0035, 0.9998], ["Ga", 0.1659, 0.3309, 0.0012], ["Ga", 0.3377, 0.6673, 0.9996], ["Ga", 0.3225, 0.1556, 0.9976], ["Ga", 0.4988, 0.4972, 0.0068], ["Ga", 0.6669, 0.8386, 0.9975], ["Ga", 0.4968, 0.0008, 0.0026], ["Ga", 0.6675, 0.3367, 0.0007], ["Ga", 0.8364, 0.6646, 0.9999], ["Ga", 0.826, 0.1657, 0.0025], ["N", 0.1676, 0.6576, 0.014], ["N", 0.3261, 0.9956, 0.0143], ["N", 0.1652, 0.1649, 0.0141], ["N", 0.334, 0.5, 0.0148], ["N", 0.5006, 0.833, 0.0146], ["N", 0.4917, 0.3253, 0.013], ["N", 0.6675, 0.6676, 0.0119], ["N", 0.8308, 0.9997, 0.0146], ["N", 0.6615, 0.1695, 0.0156], ["N", 0.8381, 0.5007, 0.0145], ["N", 0.0002, 0.8359, 0.0127], ["N", 0.9983, 0.3281, 0.0148], ["Ga", 0.1665, 0.6647, 0.0562], ["Ga", 0.3318, 0.9994, 0.0566], ["Ga", 0.1666, 0.1663, 0.0564], ["Ga", 0.3318, 0.5004, 0.0575], ["Ga", 0.5002, 0.8329, 0.0565], ["Ga", 0.4985, 0.3299, 0.0568], ["Ga", 0.6688, 0.6692, 0.0565], ["Ga", 0.8333, 1.0, 0.0567], ["Ga", 0.6661, 0.167, 0.0574], ["Ga", 0.8352, 0.5002, 0.0564], ["Ga", 0.0008, 0.8344, 0.0559], ["Ga", 0.9999, 0.3334, 0.0567], ["N", 0.0, 0.5, 0.0705], ["N", 0.1667, 0.8333, 0.0705], ["N", 0.0, 0.0, 0.0705], ["N", 0.1667, 0.3333, 0.0705], ["N", 0.3333, 0.6667, 0.0705], ["N", 0.3333, 0.1667, 0.0705], ["N", 0.5, 0.5, 0.0705], ["N", 0.6667, 0.8333, 0.0705], ["N", 0.5, 0.0, 0.0705], ["N", 0.6667, 0.3333, 0.0705], ["N", 0.8333, 0.6667, 0.0705], ["N", 0.8333, 0.1667, 0.0705], ["Ga", 0.0, 0.5, 0.1131], ["Ga", 0.1667, 0.8333, 0.1131], ["Ga", 0.0, 0.0, 0.1131], ["Ga", 0.1667, 0.3333, 0.1131], ["Ga", 0.3333, 0.6667, 0.1131], ["Ga", 0.3333, 0.1667, 0.1131], ["Ga", 0.5, 0.5, 0.1131], ["Ga", 0.6667, 0.8333, 0.1131], ["Ga", 0.5, 0.0, 0.1131], ["Ga", 0.6667, 0.3333, 0.1131], ["Ga", 0.8333, 0.6667, 0.1131], ["Ga", 0.8333, 0.1667, 0.1131], ["N", 0.1667, 0.6667, 0.127], ["N", 0.3333, 1.0, 0.127], ["N", 0.1667, 0.1667, 0.127], ["N", 0.3333, 0.5, 0.127], ["N", 0.5, 0.8333, 0.127], ["N", 0.5, 0.3333, 0.127], ["N", 0.6667, 0.6667, 0.127], ["N", 0.8333, 1.0, 0.127], ["N", 0.6667, 0.1667, 0.127], ["N", 0.8333, 0.5, 0.127], ["N", 0.0, 0.8333, 0.127], ["N", 1.0, 0.3333, 0.127], ["Ga", 0.1667, 0.6667, 0.1696], ["Ga", 0.3333, 1.0, 0.1696], ["Ga", 0.1667, 0.1667, 0.1696], ["Ga", 0.3333, 0.5, 0.1696], ["Ga", 0.5, 0.8333, 0.1696], ["Ga", 0.5, 0.3333, 0.1696], ["Ga", 0.6667, 0.6667, 0.1696], ["Ga", 0.8333, 1.0, 0.1696], ["Ga", 0.6667, 0.1667, 0.1696], ["Ga", 0.8333, 0.5, 0.1696], ["Ga", 0.0, 0.8333, 0.1696], ["Ga", 1.0, 0.3333, 0.1696], ["N", 0.0, 0.5, 0.1836], ["N", 0.1667, 0.8333, 0.1836], ["N", 0.0, 0.0, 0.1836], ["N", 0.1667, 0.3333, 0.1836], ["N", 0.3333, 0.6667, 0.1836], ["N", 0.3333, 0.1667, 0.1836], ["N", 0.5, 0.5, 0.1836], ["N", 0.6667, 0.8333, 0.1836], ["N", 0.5, 0.0, 0.1836], ["N", 0.6667, 0.3333, 0.1836], ["N", 0.8333, 0.6667, 0.1836], ["N", 0.8333, 0.1667, 0.1836], ["Ga", 0.0, 0.5, 0.2262], ["Ga", 0.1667, 0.8333, 0.2262], ["Ga", 0.0, 0.0, 0.2262], ["Ga", 0.1667, 0.3333, 0.2262], ["Ga", 0.3333, 0.6667, 0.2262], ["Ga", 0.3333, 0.1667, 0.2262], ["Ga", 0.5, 0.5, 0.2262], ["Ga", 0.6667, 0.8333, 0.2262], ["Ga", 0.5, 0.0, 0.2262], ["Ga", 0.6667, 0.3333, 0.2262], ["Ga", 0.8333, 0.6667, 0.2262], ["Ga", 0.8333, 0.1667, 0.2262], ["N", 0.1667, 0.6667, 0.2401], ["N", 0.3333, 1.0, 0.2401], ["N", 0.1667, 0.1667, 0.2401], ["N", 0.3333, 0.5, 0.2401], ["N", 0.5, 0.8333, 0.2401], ["N", 0.5, 0.3333, 0.2401], ["N", 0.6667, 0.6667, 0.2401], ["N", 0.8333, 1.0, 0.2401], ["N", 0.6667, 0.1667, 0.2401], ["N", 0.8333, 0.5, 0.2401], ["N", 0.0, 0.8333, 0.2401], ["N", 1.0, 0.3333, 0.2401], ["H", 0.3333, 1.0, 0.2623], ["H", 0.1667, 0.1667, 0.2623], ["H", 0.3333, 0.5, 0.2623], ["H", 0.5, 0.8333, 0.2623], ["H", 0.6667, 0.6667, 0.2623], ["H", 0.6667, 0.1667, 0.2623], ["H", 0.8333, 0.5, 0.2623], ["H", 0.0, 0.8333, 0.2623], ["H", 1.0, 0.3333, 0.2623], ["Ti", 0.6847, 0.6892, 0.6711], ["O", 0.4356, 0.7447, 0.7466], ["Ti", 0.8416, 0.039, 0.9366], ["N", 0.1938, 0.0822, 0.8903], ["O", 0.501, 0.2718, 0.7949], ["N", 0.4956, 0.8724, 0.6977], ["Ti", 0.3196, 0.0617, 0.6813], ["Ti", 0.5133, 0.8459, 0.8759], ["N", 0.7576, 0.3949, 0.7685], ["O", 0.7641, 0.316, 0.9167], ["O", 0.7741, 0.1583, 0.9629], ["N", 0.0206, 0.2334, 0.7042], ["O", 0.0736, 0.2525, 0.7957], ["O", 0.8633, 0.6614, 0.96], ["O", 0.125, 0.4609, 0.8396], ["Si", 0.1624, 0.6117, 0.7733], ["N", 0.6624, 0.8246, 0.8622], ["O", 0.2696, 0.1136, 0.9584], ["Ti", 0.0286, 0.9019, 0.6886], ["O", 0.3139, 0.9696, 0.7254], ["O", 0.4095, 0.7851, 0.9122], ["Si", 0.4333, 0.7076, 0.7121], ["N", 0.8137, 0.3535, 0.7046], ["N", 0.3469, 0.7629, 0.6455], ["O", 0.3931, 0.6792, 0.9603], ["N", 0.3968, 0.6973, 0.8523], ["N", 0.9261, 0.2774, 0.7521], ["Si", 0.0904, 0.1867, 0.6777], ["Ti", 0.1188, 0.3092, 0.7567], ["Ti", 0.6377, 0.1763, 0.8865], ["O", 0.6549, 0.0259, 0.9116], ["Si", 0.273, 0.587, 0.8288], ["O", 0.3712, 0.5285, 0.8135], ["N", 0.6325, 0.8221, 0.6526], ["Ti", 0.576, 0.3594, 0.8356], ["Ti", 0.5518, 0.6695, 0.8363], ["O", 0.8513, 0.282, 0.81], ["N", 0.2989, 0.5843, 0.6916], ["Ti", 0.7128, 0.9041, 0.7108], ["O", 0.4772, 0.5981, 0.9113], ["N", 0.9863, 0.4353, 0.9583], ["O", 0.5538, 0.0254, 0.647], ["N", 0.767, 0.8841, 0.7477], ["Si", 0.8793, 0.3509, 0.7775], ["Ti", 0.1356, 0.0569, 0.932], ["O", 0.162, 0.7279, 0.7515], ["N", 0.9186, 0.8986, 0.7875], ["O", 0.5509, 0.5153, 0.8593], ["O", 0.0082, 0.0605, 0.6533], ["O", 0.5768, 0.6998, 0.706], ["O", 0.8341, 0.8584, 0.6931], ["N", 0.2152, 0.5008, 0.7615], ["O", 0.4801, 0.037, 0.8135], ["O", 0.0618, 0.5603, 0.6503], ["Si", 0.4122, 0.3742, 0.734], ["O", 0.8658, 0.9744, 0.9027], ["O", 0.998, 0.7302, 0.8085], ["N", 0.6842, 0.8856, 0.9578], ["O", 0.2634, 0.2683, 0.7485], ["Ti", 0.4326, 0.6193, 0.7752], ["N", 0.9693, 0.2433, 0.9241], ["O", 0.8193, 0.6553, 0.7544], ["Si", 0.5205, 0.4965, 0.8947], ["O", 0.1567, 0.9921, 0.8313], ["Ti", 0.2005, 0.6877, 0.671], ["Ti", 0.3599, 0.0895, 0.811], ["O", 0.1416, 0.7556, 0.9627], ["O", 0.1147, 0.2029, 0.8502], ["O", 0.8292, 0.215, 0.6507], ["Si", 0.3648, 0.1951, 0.883], ["O", 0.3953, 0.3396, 0.8993], ["Ti", 0.5108, 0.0336, 0.7212], ["O", 0.9983, 0.5184, 0.7847], ["O", 0.1981, 0.3582, 0.9621], ["N", 0.5469, 0.3428, 0.7356], ["N", 0.0345, 0.8726, 0.7304], ["O", 0.473, 0.9933, 0.9634], ["N", 0.1619, 0.8584, 0.6745], ["N", 0.2067, 0.9655, 0.7808], ["O", 0.2586, 0.682, 0.8026], ["O", 0.715, 0.564, 0.6963], ["O", 0.9552, 0.6081, 0.9169], ["Si", 0.7525, 0.8915, 0.786], ["O", 0.9409, 0.9365, 0.8549], ["Si", 0.1842, 0.8878, 0.748], ["Ti", 0.5437, 0.9126, 0.942], ["O", 0.3402, 0.1458, 0.6481], ["Si", 0.0154, 0.727, 0.9415], ["Si", 0.3423, 0.4697, 0.6755], ["O", 0.6746, 0.3864, 0.9628], ["Si", 0.1049, 0.0562, 0.8586], ["N", 0.3975, 0.214, 0.8466], ["Si", 0.8229, 0.9683, 0.8683], ["Si", 0.1009, 0.3894, 0.9406], ["Ti", 0.0167, 0.27, 0.8312], ["Si", 0.3637, 0.6311, 0.9263], ["O", 0.4745, 0.1555, 0.8988], ["O", 0.7272, 0.013, 0.7982], ["N", 0.8318, 0.1157, 0.8527], ["N", 0.5114, 0.1396, 0.692], ["Ti", 0.7402, 0.465, 0.7231], ["O", 0.5572, 0.0136, 0.8609], ["O", 0.6633, 0.5205, 0.9091], ["Ti", 0.8447, 0.5832, 0.7902], ["N", 0.6734, 0.2812, 0.8521], ["O", 0.7332, 0.0886, 0.7112], ["O", 0.2081, 0.5127, 0.9186], ["Ti", 0.7008, 0.2402, 0.6709], ["Si", 0.8595, 0.2902, 0.9407], ["Si", 0.8901, 0.8301, 0.7518], ["O", 0.4783, 0.5216, 0.7524], ["O", 0.3814, 0.3913, 0.7001], ["Si", 0.5119, 0.8716, 0.6601], ["O", 0.1698, 0.1019, 0.6929], ["N", 0.6091, 0.7399, 0.7981], ["Ti", 0.7744, 0.4913, 0.9322], ["O", 0.8336, 0.7196, 0.649], ["O", 0.7061, 0.5327, 0.8142], ["O", 0.2055, 0.3346, 0.657], ["O", 0.0531, 0.8754, 0.928], ["O", 0.4806, 0.5306, 0.653], ["Si", 0.5847, 0.2749, 0.7649], ["Ti", 0.6952, 0.1141, 0.8273], ["Si", 0.0615, 0.8965, 0.8028], ["O", 0.5659, 0.1238, 0.7572], ["O", 0.9888, 0.0407, 0.9593], ["O", 0.6689, 0.3512, 0.6486], ["Si", 0.8819, 0.2472, 0.7164]]}, "structure_after_r2scan": {"lattice_angstrom": [[9.567, 5.524, 0.0], [-9.567, 5.524, 0.0], [0.0, 0.0, 45.936]], "sites_fractional": [["Ga", 0.0078, 0.5065, 0.6113], ["Ga", 0.1703, 0.8404, 0.6167], ["Ga", 0.0011, 0.0088, 0.6118], ["Ga", 0.1701, 0.3353, 0.611], ["Ga", 0.3358, 0.6795, 0.6075], ["Ga", 0.3387, 0.1697, 0.6089], ["Ga", 0.4984, 0.5045, 0.611], ["Ga", 0.6694, 0.8355, 0.6114], ["Ga", 0.5076, 0.0054, 0.6076], ["Ga", 0.6693, 0.3394, 0.6096], ["Ga", 0.8398, 0.6746, 0.6106], ["Ga", 0.8316, 0.1709, 0.612], ["N", 0.1653, 0.6761, 0.5962], ["N", 0.3345, 0.9992, 0.5974], ["N", 0.1704, 0.1715, 0.5971], ["N", 0.332, 0.5048, 0.5977], ["N", 0.5079, 0.8388, 0.5941], ["N", 0.5017, 0.3407, 0.5966], ["N", 0.6683, 0.6669, 0.5971], ["N", 0.8346, 0.005, 0.5975], ["N", 0.6707, 0.175, 0.5951], ["N", 0.8405, 0.5072, 0.5977], ["N", 0.0073, 0.844, 0.5986], ["N", 0.0047, 0.3368, 0.5982], ["Ga", 0.1656, 0.6688, 0.5544], ["Ga", 0.3321, 0.9978, 0.5547], ["Ga", 0.1665, 0.167, 0.5543], ["Ga", 0.333, 0.5003, 0.5544], ["Ga", 0.5018, 0.8342, 0.5531], ["Ga", 0.5006, 0.3346, 0.5541], ["Ga", 0.6668, 0.6669, 0.5546], ["Ga", 0.833, 0.0005, 0.5549], ["Ga", 0.6676, 0.1677, 0.5536], ["Ga", 0.8348, 0.5013, 0.5547], ["Ga", 0.0025, 0.8353, 0.5554], ["Ga", 0.0004, 0.3337, 0.5549], ["N", 0.0, 0.5, 0.5403], ["N", 0.1667, 0.8333, 0.5403], ["N", 0.0, 0.0, 0.5403], ["N", 0.1667, 0.3333, 0.5403], ["N", 0.3333, 0.6667, 0.5403], ["N", 0.3333, 0.1667, 0.5403], ["N", 0.5, 0.5, 0.5403], ["N", 0.6667, 0.8333, 0.5403], ["N", 0.5, 0.0, 0.5403], ["N", 0.6667, 0.3333, 0.5403], ["N", 0.8333, 0.6667, 0.5403], ["N", 0.8333, 0.1667, 0.5403], ["Ga", 0.0, 0.5, 0.4977], ["Ga", 0.1667, 0.8333, 0.4977], ["Ga", 0.0, 0.0, 0.4977], ["Ga", 0.1667, 0.3333, 0.4977], ["Ga", 0.3333, 0.6667, 0.4977], ["Ga", 0.3333, 0.1667, 0.4977], ["Ga", 0.5, 0.5, 0.4977], ["Ga", 0.6667, 0.8333, 0.4977], ["Ga", 0.5, 0.0, 0.4977], ["Ga", 0.6667, 0.3333, 0.4977], ["Ga", 0.8333, 0.6667, 0.4977], ["Ga", 0.8333, 0.1667, 0.4977], ["N", 0.1667, 0.6667, 0.4838], ["N", 0.3333, 1.0, 0.4838], ["N", 0.1667, 0.1667, 0.4838], ["N", 0.3333, 0.5, 0.4838], ["N", 0.5, 0.8333, 0.4838], ["N", 0.5, 0.3333, 0.4838], ["N", 0.6667, 0.6667, 0.4838], ["N", 0.8333, 1.0, 0.4838], ["N", 0.6667, 0.1667, 0.4838], ["N", 0.8333, 0.5, 0.4838], ["N", 0.0, 0.8333, 0.4838], ["N", 1.0, 0.3333, 0.4838], ["Ga", 0.1667, 0.6667, 0.4412], ["Ga", 0.3333, 1.0, 0.4412], ["Ga", 0.1667, 0.1667, 0.4412], ["Ga", 0.3333, 0.5, 0.4412], ["Ga", 0.5, 0.8333, 0.4412], ["Ga", 0.5, 0.3333, 0.4412], ["Ga", 0.6667, 0.6667, 0.4412], ["Ga", 0.8333, 1.0, 0.4412], ["Ga", 0.6667, 0.1667, 0.4412], ["Ga", 0.8333, 0.5, 0.4412], ["Ga", 0.0, 0.8333, 0.4412], ["Ga", 1.0, 0.3333, 0.4412], ["N", 0.0, 0.5, 0.4272], ["N", 0.1667, 0.8333, 0.4272], ["N", 0.0, 0.0, 0.4272], ["N", 0.1667, 0.3333, 0.4272], ["N", 0.3333, 0.6667, 0.4272], ["N", 0.3333, 0.1667, 0.4272], ["N", 0.5, 0.5, 0.4272], ["N", 0.6667, 0.8333, 0.4272], ["N", 0.5, 0.0, 0.4272], ["N", 0.6667, 0.3333, 0.4272], ["N", 0.8333, 0.6667, 0.4272], ["N", 0.8333, 0.1667, 0.4272], ["Ga", 0.0, 0.5, 0.3846], ["Ga", 0.1667, 0.8333, 0.3846], ["Ga", 0.0, 0.0, 0.3846], ["Ga", 0.1667, 0.3333, 0.3846], ["Ga", 0.3333, 0.6667, 0.3846], ["Ga", 0.3333, 0.1667, 0.3846], ["Ga", 0.5, 0.5, 0.3846], ["Ga", 0.6667, 0.8333, 0.3846], ["Ga", 0.5, 0.0, 0.3846], ["Ga", 0.6667, 0.3333, 0.3846], ["Ga", 0.8333, 0.6667, 0.3846], ["Ga", 0.8333, 0.1667, 0.3846], ["N", 0.1667, 0.6667, 0.3707], ["N", 0.3333, 1.0, 0.3707], ["N", 0.1667, 0.1667, 0.3707], ["N", 0.3333, 0.5, 0.3707], ["N", 0.5, 0.8333, 0.3707], ["N", 0.5, 0.3333, 0.3707], ["N", 0.6667, 0.6667, 0.3707], ["N", 0.8333, 1.0, 0.3707], ["N", 0.6667, 0.1667, 0.3707], ["N", 0.8333, 0.5, 0.3707], ["N", 0.0, 0.8333, 0.3707], ["N", 1.0, 0.3333, 0.3707], ["H", 0.3333, 1.0, 0.3485], ["H", 0.1667, 0.1667, 0.3485], ["H", 0.3333, 0.5, 0.3485], ["H", 0.5, 0.8333, 0.3485], ["H", 0.6667, 0.6667, 0.3485], ["H", 0.6667, 0.1667, 0.3485], ["H", 0.8333, 0.5, 0.3485], ["H", 0.0, 0.8333, 0.3485], ["H", 1.0, 0.3333, 0.3485], ["Ga", 0.9977, 0.4897, 0.9974], ["Ga", 0.1646, 0.8216, 0.9992], ["Ga", 0.9958, 0.0014, 0.9989], ["Ga", 0.1644, 0.329, 0.001], ["Ga", 0.3372, 0.6643, 0.999], ["Ga", 0.3203, 0.1523, 0.9972], ["Ga", 0.4976, 0.4953, 0.0058], ["Ga", 0.6665, 0.8363, 0.9974], ["Ga", 0.4956, 0.9975, 0.0018], ["Ga", 0.6654, 0.3338, 0.0005], ["Ga", 0.835, 0.6615, 0.9997], ["Ga", 0.8252, 0.1631, 0.0023], ["N", 0.1667, 0.6551, 0.0135], ["N", 0.3251, 0.9929, 0.0139], ["N", 0.164, 0.1628, 0.0138], ["N", 0.3329, 0.4977, 0.0146], ["N", 0.4996, 0.8301, 0.0144], ["N", 0.4899, 0.3232, 0.0128], ["N", 0.667, 0.6651, 0.0121], ["N", 0.8306, 0.9978, 0.0144], ["N", 0.6599, 0.1665, 0.0153], ["N", 0.8363, 0.4979, 0.0144], ["N", 0.9994, 0.8336, 0.0124], ["N", 0.997, 0.326, 0.0149], ["Ga", 0.1665, 0.6644, 0.0558], ["Ga", 0.3317, 0.999, 0.0562], ["Ga", 0.1663, 0.1659, 0.0561], ["Ga", 0.3319, 0.5004, 0.0572], ["Ga", 0.5, 0.8326, 0.0563], ["Ga", 0.4981, 0.3298, 0.0565], ["Ga", 0.6685, 0.6687, 0.0563], ["Ga", 0.8334, 0.9998, 0.0564], ["Ga", 0.6657, 0.1667, 0.0571], ["Ga", 0.835, 0.4999, 0.0563], ["Ga", 0.0007, 0.8342, 0.0555], ["Ga", 0.9996, 0.3331, 0.0566], ["N", 0.0, 0.5, 0.0705], ["N", 0.1667, 0.8333, 0.0705], ["N", 0.0, 0.0, 0.0705], ["N", 0.1667, 0.3333, 0.0705], ["N", 0.3333, 0.6667, 0.0705], ["N", 0.3333, 0.1667, 0.0705], ["N", 0.5, 0.5, 0.0705], ["N", 0.6667, 0.8333, 0.0705], ["N", 0.5, 0.0, 0.0705], ["N", 0.6667, 0.3333, 0.0705], ["N", 0.8333, 0.6667, 0.0705], ["N", 0.8333, 0.1667, 0.0705], ["Ga", 0.0, 0.5, 0.1131], ["Ga", 0.1667, 0.8333, 0.1131], ["Ga", 0.0, 0.0, 0.1131], ["Ga", 0.1667, 0.3333, 0.1131], ["Ga", 0.3333, 0.6667, 0.1131], ["Ga", 0.3333, 0.1667, 0.1131], ["Ga", 0.5, 0.5, 0.1131], ["Ga", 0.6667, 0.8333, 0.1131], ["Ga", 0.5, 0.0, 0.1131], ["Ga", 0.6667, 0.3333, 0.1131], ["Ga", 0.8333, 0.6667, 0.1131], ["Ga", 0.8333, 0.1667, 0.1131], ["N", 0.1667, 0.6667, 0.127], ["N", 0.3333, 1.0, 0.127], ["N", 0.1667, 0.1667, 0.127], ["N", 0.3333, 0.5, 0.127], ["N", 0.5, 0.8333, 0.127], ["N", 0.5, 0.3333, 0.127], ["N", 0.6667, 0.6667, 0.127], ["N", 0.8333, 1.0, 0.127], ["N", 0.6667, 0.1667, 0.127], ["N", 0.8333, 0.5, 0.127], ["N", 0.0, 0.8333, 0.127], ["N", 1.0, 0.3333, 0.127], ["Ga", 0.1667, 0.6667, 0.1696], ["Ga", 0.3333, 1.0, 0.1696], ["Ga", 0.1667, 0.1667, 0.1696], ["Ga", 0.3333, 0.5, 0.1696], ["Ga", 0.5, 0.8333, 0.1696], ["Ga", 0.5, 0.3333, 0.1696], ["Ga", 0.6667, 0.6667, 0.1696], ["Ga", 0.8333, 1.0, 0.1696], ["Ga", 0.6667, 0.1667, 0.1696], ["Ga", 0.8333, 0.5, 0.1696], ["Ga", 0.0, 0.8333, 0.1696], ["Ga", 1.0, 0.3333, 0.1696], ["N", 0.0, 0.5, 0.1836], ["N", 0.1667, 0.8333, 0.1836], ["N", 0.0, 0.0, 0.1836], ["N", 0.1667, 0.3333, 0.1836], ["N", 0.3333, 0.6667, 0.1836], ["N", 0.3333, 0.1667, 0.1836], ["N", 0.5, 0.5, 0.1836], ["N", 0.6667, 0.8333, 0.1836], ["N", 0.5, 0.0, 0.1836], ["N", 0.6667, 0.3333, 0.1836], ["N", 0.8333, 0.6667, 0.1836], ["N", 0.8333, 0.1667, 0.1836], ["Ga", 0.0, 0.5, 0.2262], ["Ga", 0.1667, 0.8333, 0.2262], ["Ga", 0.0, 0.0, 0.2262], ["Ga", 0.1667, 0.3333, 0.2262], ["Ga", 0.3333, 0.6667, 0.2262], ["Ga", 0.3333, 0.1667, 0.2262], ["Ga", 0.5, 0.5, 0.2262], ["Ga", 0.6667, 0.8333, 0.2262], ["Ga", 0.5, 0.0, 0.2262], ["Ga", 0.6667, 0.3333, 0.2262], ["Ga", 0.8333, 0.6667, 0.2262], ["Ga", 0.8333, 0.1667, 0.2262], ["N", 0.1667, 0.6667, 0.2401], ["N", 0.3333, 1.0, 0.2401], ["N", 0.1667, 0.1667, 0.2401], ["N", 0.3333, 0.5, 0.2401], ["N", 0.5, 0.8333, 0.2401], ["N", 0.5, 0.3333, 0.2401], ["N", 0.6667, 0.6667, 0.2401], ["N", 0.8333, 1.0, 0.2401], ["N", 0.6667, 0.1667, 0.2401], ["N", 0.8333, 0.5, 0.2401], ["N", 0.0, 0.8333, 0.2401], ["N", 1.0, 0.3333, 0.2401], ["H", 0.3333, 1.0, 0.2623], ["H", 0.1667, 0.1667, 0.2623], ["H", 0.3333, 0.5, 0.2623], ["H", 0.5, 0.8333, 0.2623], ["H", 0.6667, 0.6667, 0.2623], ["H", 0.6667, 0.1667, 0.2623], ["H", 0.8333, 0.5, 0.2623], ["H", 0.0, 0.8333, 0.2623], ["H", 1.0, 0.3333, 0.2623], ["Ti", 0.6823, 0.6678, 0.6708], ["O", 0.4324, 0.723, 0.7459], ["Ti", 0.8363, 0.0286, 0.9353], ["N", 0.1869, 0.0555, 0.8891], ["O", 0.4894, 0.2435, 0.794], ["N", 0.4933, 0.851, 0.697], ["Ti", 0.3187, 0.0517, 0.6785], ["Ti", 0.506, 0.8218, 0.8733], ["N", 0.7479, 0.3662, 0.7686], ["O", 0.7568, 0.3036, 0.9165], ["O", 0.7703, 0.1482, 0.9633], ["N", 0.0131, 0.2104, 0.7032], ["O", 0.0672, 0.2228, 0.7938], ["O", 0.8566, 0.6513, 0.9598], ["O", 0.1197, 0.4351, 0.8376], ["Si", 0.1545, 0.5831, 0.7709], ["N", 0.6558, 0.7983, 0.862], ["O", 0.2643, 0.1061, 0.9581], ["Ti", 0.0184, 0.877, 0.6845], ["O", 0.3005, 0.9352, 0.7209], ["O", 0.4121, 0.7683, 0.9105], ["Si", 0.4334, 0.6871, 0.7116], ["N", 0.8065, 0.3326, 0.7045], ["N", 0.3477, 0.743, 0.6457], ["O", 0.3903, 0.6685, 0.9596], ["N", 0.3918, 0.6753, 0.8497], ["N", 0.9189, 0.2511, 0.7513], ["Si", 0.0847, 0.1671, 0.6766], ["Ti", 0.1117, 0.2817, 0.7555], ["Ti", 0.6359, 0.1602, 0.8859], ["O", 0.6598, 0.0178, 0.9129], ["Si", 0.2667, 0.5611, 0.8267], ["O", 0.367, 0.5037, 0.8121], ["N", 0.6343, 0.8076, 0.6519], ["Ti", 0.5675, 0.3365, 0.835], ["Ti", 0.5477, 0.6443, 0.8349], ["O", 0.8453, 0.2552, 0.8092], ["N", 0.299, 0.5634, 0.6913], ["Ti", 0.7123, 0.888, 0.7097], ["O", 0.4584, 0.5646, 0.9111], ["N", 0.9768, 0.4258, 0.9582], ["O", 0.5512, 0.0081, 0.6467], ["N", 0.7656, 0.8577, 0.7458], ["Si", 0.8723, 0.3249, 0.7768], ["Ti", 0.1317, 0.0472, 0.9312], ["O", 0.1544, 0.6967, 0.7482], ["N", 0.9134, 0.8621, 0.7852], ["O", 0.5377, 0.4873, 0.8587], ["O", 0.0029, 0.0448, 0.6517], ["O", 0.5783, 0.6821, 0.705], ["O", 0.8341, 0.8442, 0.6917], ["N", 0.2091, 0.4732, 0.7594], ["O", 0.4805, 0.0128, 0.8125], ["O", 0.0657, 0.5409, 0.6504], ["Si", 0.4052, 0.3495, 0.733], ["O", 0.8641, 0.9618, 0.9018], ["O", 0.9943, 0.6981, 0.808], ["N", 0.6812, 0.8748, 0.9573], ["O", 0.2562, 0.2407, 0.7467], ["Ti", 0.4269, 0.5955, 0.7739], ["N", 0.963, 0.2343, 0.924], ["O", 0.8151, 0.624, 0.7518], ["Si", 0.5095, 0.4697, 0.8942], ["O", 0.1497, 0.9608, 0.8295], ["Ti", 0.2037, 0.6653, 0.6709], ["Ti", 0.3561, 0.0604, 0.8103], ["O", 0.1356, 0.7493, 0.9623], ["O", 0.1108, 0.1732, 0.8481], ["O", 0.8258, 0.1993, 0.6506], ["Si", 0.3589, 0.1649, 0.8819], ["O", 0.3925, 0.3094, 0.8989], ["Ti", 0.5008, 0.0103, 0.72], ["O", 0.9915, 0.4924, 0.7827], ["O", 0.1927, 0.3557, 0.9619], ["N", 0.5409, 0.3196, 0.735], ["N", 0.0269, 0.8397, 0.7261], ["O", 0.4669, 0.9768, 0.9629], ["N", 0.1625, 0.8531, 0.6625], ["N", 0.2002, 0.9319, 0.7783], ["O", 0.2537, 0.6545, 0.7998], ["O", 0.7078, 0.5419, 0.6953], ["O", 0.9497, 0.5991, 0.9167], ["Si", 0.7501, 0.8613, 0.7842], ["O", 0.9349, 0.9068, 0.8546], ["Si", 0.1759, 0.8567, 0.7451], ["Ti", 0.5398, 0.8984, 0.9411], ["O", 0.3481, 0.1546, 0.6481], ["Si", 0.0075, 0.7178, 0.9414], ["Si", 0.3402, 0.4485, 0.675], ["O", 0.6684, 0.3764, 0.9624], ["Si", 0.0996, 0.0262, 0.857], ["N", 0.388, 0.1825, 0.8452], ["Si", 0.8188, 0.9425, 0.8673], ["Si", 0.0927, 0.382, 0.9402], ["Ti", 0.0144, 0.2427, 0.8295], ["Si", 0.3575, 0.6147, 0.9258], ["O", 0.4657, 0.1217, 0.8977], ["O", 0.7276, 0.9851, 0.7964], ["N", 0.8322, 0.0889, 0.8503], ["N", 0.5048, 0.1197, 0.6913], ["Ti", 0.733, 0.444, 0.7229], ["O", 0.5664, 0.9972, 0.8601], ["O", 0.6572, 0.5075, 0.9084], ["Ti", 0.8364, 0.558, 0.7895], ["N", 0.6695, 0.2695, 0.8527], ["O", 0.7258, 0.0678, 0.7109], ["O", 0.198, 0.5062, 0.9183], ["Ti", 0.6967, 0.2238, 0.6706], ["Si", 0.852, 0.2788, 0.9406], ["Si", 0.8856, 0.7991, 0.749], ["O", 0.4707, 0.4991, 0.7501], ["O", 0.3771, 0.3652, 0.6987], ["Si", 0.5129, 0.8548, 0.6598], ["O", 0.1591, 0.0759, 0.6911], ["N", 0.6047, 0.7121, 0.7966], ["Ti", 0.7691, 0.4791, 0.9316], ["O", 0.842, 0.7073, 0.6503], ["O", 0.6951, 0.508, 0.8128], ["O", 0.2017, 0.318, 0.6563], ["O", 0.0406, 0.8651, 0.9282], ["O", 0.4793, 0.5141, 0.6526], ["Si", 0.5752, 0.2487, 0.7643], ["Ti", 0.6951, 0.0841, 0.8253], ["Si", 0.0579, 0.8632, 0.801], ["O", 0.5514, 0.0958, 0.7562], ["O", 0.9859, 0.035, 0.9587], ["O", 0.6667, 0.3375, 0.6489], ["Si", 0.876, 0.2254, 0.7158]]}, "definitions": "The barrier for holes is the channel's valence edge less the insulator's, and that for electrons is the insulator's conduction edge less the channel's. By our own rule, the glass's valence edge passes over one filled level for every 20 anions, which in oxides usually puts it 0.2 to 0.7 eV under the highest, and with nitrogen can put it further. Its conduction edge passes over up to as many empty levels that are spread over fewer than ten atoms.", "run_times": ["r²SCAN and HSE06 on the channel's crystal (4 atoms): 11 s on 16 vCPUs (Intel Xeon).", "melt, quench and vibrations of the glass with PET-MAD, 6 runs (115 atoms): 1,496 to 3,101 s each on 4 vCPUs (AMD EPYC).", "r²SCAN relaxation of the glass in the DFT code, 6 runs (115 atoms): 349 to 1,073 s each on 16 vCPUs (Intel Xeon).", "levels of the glass in the DFT code, once with HSE06 and twice with dielectric-dependent PBE0, 6 runs (115 atoms): 582 to 804 s each on 16 vCPUs (Intel Xeon).", "melt and quench of the insulator on the channel with PET-MAD, 10 runs (296 atoms): 568 to 1,846 s each on 16 vCPUs (AMD EPYC, Intel Xeon).", "r²SCAN relaxation of the stack in the DFT code, 10 runs (386 atoms): 430 to 943 s each on 16 vCPUs (Intel Xeon)."]}